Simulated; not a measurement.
{"material": "amorphous Zr₀.₉Al₀.₁O₁.₉₅ on 3C-SiC", "family": "amorphous insulators on silicon, germanium and other cubic channels", "design": {"channel": "3C-SiC", "host": "Zr", "guest": "Al", "share": 0.1, "nitrogen": 0}, "what": "band alignment of amorphous Zr₀.₉Al₀.₁O₁.₉₅ and 3C-SiC(001), as the mean of 10 stacks", "method": "A stack is periodic, with two abrupt interfaces on 3C-SiC(001), and has no native oxide, interlayer, hydrogen or fixed charge. Both of the channel's faces end in Si. The insulator has just enough extra anions to take the electrons of the faces' cut bonds. The insulator was melted and quenched between the faces by the learned potential PET-MAD, with every mass set to 25 u, under restraints that keep the channel whole, its back bonds free of anions, the anions apart and the film unpolarised. Then r²SCAN relaxed it for up to about eight steps at one k-point, with the channel's inner planes held, and lined up the two sides by the potentials at their atoms. The insulator's edges are medians over 6 cells of the glass alone, which PET-MAD quenched and r²SCAN relaxed. They are from PBE0 with 1/ε∞ of exact exchange, in one snapshot of PET-MAD's zero-point and 300 K vibrations. The channel's edges are HSE06's at r²SCAN's lattice, with the valence edge raised as spin–orbit coupling raises r²SCAN's. The code is our DFT code, but for the channel's lattice and spin–orbit shift and the glass's ε∞, which are VASP's. The optical permittivity is from r²SCAN in VASP.", "check_against_measurements": {"summary": "This method failed its check, against internal photoemission from one group on 12 channels and photoemission from seven groups on silicon. Between channels, a change in the insulator's conduction edge over the channel's valence edge was 0.68 eV off (root mean square), where 0.5 was allowed and predicting no change gives 0.70. A change of insulator was 0.69 eV off for electrons, against 0.64, and 0.87 for holes, against 0.92. Without silica, both were about twice as far off as predicting no change. Against internal photoemission, the conduction edges of insulators other than silica lay 0.5 eV too low on silicon, on average, and 0.5 eV too high on germanium. Barriers for holes were 0.7 eV too high on average, and Al₂O₃'s and HfO₂'s on silicon 0.9 to 2.3 eV too high. Nine of the alloy channels weren't compared, SiGe among them. The channel's gap, which the barrier for electrons subtracts, is unchecked, as are the density, the permittivity and the bonds.", "properties": {}}, "caveats": ["The potential feels no long-range field, and it sets where the ions near the interface end up, and so the interface's dipole. Melting eight pairs again in r²SCAN moved their mean barriers by up to 0.7 eV, and the standard errors leave that out.", "A stack has a gap if r²SCAN gives it over 0.3 eV at its one k-point. The others are averaged in, and the mean is unsound if they are the majority.", "By our own rule, a cell is partly crystallised if its cations' strongest Bragg peak is over half a perfect crystal's. Glassy ones have 0.15 to 0.4 of it, and some lie between.", "The hybrid's gaps of these glasses can miss those of real films by about 2 eV either way. Silica's is 9.9 eV against a measured 8.9 (Afanas'ev and Stesmans, 2000)."], "percent_of_stacks_with_a_gap": 100.0, "channel_gap_ev": 2.221, "values": {"electron_barrier_ev": 2.302, "hole_barrier_ev": 1.122, "insulator_gap_ev": 5.645, "density_g_cm3": 5.057, "optical_permittivity": 4.309}, "standard_errors_of_sampling": {"electron_barrier_ev": 0.098, "hole_barrier_ev": 0.095, "insulator_gap_ev": 0.057, "density_g_cm3": 0.036, "optical_permittivity": 0.02}, "standard_deviation_between_stacks_ev": 0.283, "with_the_glass_edges_from": {"r2scan": {"electron_barrier_ev": 1.745, "hole_barrier_ev": 0.276}, "hse06": {"electron_barrier_ev": 2.113, "hole_barrier_ev": 1.001}, "dielectric_dependent_pbe0_at_rest": {"electron_barrier_ev": 2.426, "hole_barrier_ev": 1.294}}, "partly_crystallised_but_counted_with_the_rest": {"stacks": "1 of 10", "cells_of_the_glass": "0 of 6"}, "definitions": "The barrier for holes is the channel's valence edge less the insulator's, and that for electrons is the insulator's conduction edge less the channel's. By our own rule, the glass's valence edge passes over one filled level for every 20 anions, which in oxides usually puts it 0.2 to 0.7 eV under the highest, and with nitrogen can put it further. Its conduction edge passes over up to as many empty levels that are spread over fewer than ten atoms.", "run_times": ["r²SCAN and HSE06 on the channel's crystal in our DFT code (8 atoms): 9 s on 16 vCPUs (AMD EPYC).", "melt, quench and vibrations of the glass with PET-MAD, 6 runs (103 atoms): 2,084 to 2,220 s each on 4 vCPUs (AMD EPYC).", "r²SCAN relaxation of the glass in our DFT code, 6 runs (103 atoms): 127 to 911 s each on 16 vCPUs (AMD EPYC, Intel Xeon).", "levels of the glass in our DFT code, once with HSE06 and twice with dielectric-dependent PBE0, 6 runs (103 atoms): 203 to 425 s each on 16 vCPUs (AMD EPYC, Intel Xeon).", "melt and quench of the insulator on the channel with PET-MAD, 10 runs (221 atoms): 503 to 1,249 s each on 16 vCPUs (AMD EPYC, Intel Xeon).", "r²SCAN relaxation of the stack in our DFT code, 10 runs (221 atoms): 75 to 328 s each on 16 vCPUs (AMD EPYC, Intel Xeon)."]}